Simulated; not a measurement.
{"formula": "V4MoMn5", "space_group": "P4/mmm", "property": "magnetocrystalline anisotropy and orbital moments", "method": {"name": "r²SCAN with spin–orbit coupling, in the projected form, by second variation, summed by tetrahedra", "program": "dft", "known_error": "On 20 ferromagnetic metals in our tests, given their measured structures and orders, it had the measured easy direction for 16 and the anisotropy constant within a factor of two for 10, but another order can reverse its sign. r²SCAN has no unique form for spins that can tilt. On 60 random magnets with small cells, in the DFT code but with smearing, older PAW data and coarser k-meshes, the spin–orbit part in its multicollinear form, which we trust less, differed from the projected form's by a median of 21%, and had the other sign for 6. In the projected form, second variation came within 10% of self-consistent runs for 56 of the 58 of those that had both."}, "notes": ["The anisotropy field is 2K/M, the magnetic hardness is √(K/μ₀M²), and the bound on the energy product is for a coercivity as large as that field.", "The anisotropy is for 0 K, and includes the dipolar energy. We haven't tested the orbital moments against measurements.", "The remaining notes are on the crystal's structure and ground state.", "r²SCAN can give a metal moments that are too large, or that the real one lacks, and can choose the wrong order.", "r²SCAN's large moments on V made several metals' volumes over 5% too large in our tests."], "caution": "Some of these results are doubtful; see the notes after them.", "structure": {"cell": {"a": 2.97, "c": 15.155}, "sites": [["V", "2g", 0, 0, 0.2036], ["V", "2g", 0, 0, 0.4012], ["Mo", "1a", 0, 0, 0], ["Mn", "1d", 0.5, 0.5, 0.5], ["Mn", "2h", 0.5, 0.5, 0.1065], ["Mn", "2h", 0.5, 0.5, 0.3031]], "relaxed_in": "r²SCAN", "starting_structure": "a calculated one from the Alexandria database"}, "values": {"anisotropy_constant_MJ_per_m3": 0.063, "anisotropy_energy_meV_per_magnetic_atom": 0.0058, "easy_axis": "c", "direction_is_clear_of_the_k_point_error": true, "anisotropy_field_T": 0.74, "magnetic_hardness_parameter": 1.31, "bound_on_the_energy_product_kJ_per_m3": 9, "spin_magnetisation_T": 0.21, "orbital_moments_μB": {"spins along c": {"V1": -0.024, "V2": -0.025, "Mn1": 0.01, "Mn2": 0.01, "Mn3": 0.01}, "spins along a": {"V1": -0.025, "V2": -0.025, "Mn1": 0.01, "Mn2": 0.011, "Mn3": 0.01}}}, "ground_state": {"method": "r²SCAN", "program": "dft", "energy_above_hull_meV_per_atom": 52, "magnetic_order": "ferrimagnetic"}, "notes_on_the_results": {"notes": ["In the calculated order, spins are opposed in all of the Mn2–V1 pairs at 2.56 Å and in all of the Mn3–V2 pairs at 2.57 Å. An element's sites are numbered as they come in the structure. The real crystal's pattern can be another.", "Spin–orbit coupling is added to the collinear state by second variation. In r²SCAN the spin moments within atomic spheres are V1 −1.95, V2 −1.97, Mo −0.91, Mn1 2.66, Mn2 2.65, Mn3 2.66 μB. The magnetic atoms are taken to be those of V1, V2, Mn1, Mn2 and Mn3.", "The easy axis is c. Spins at right angles to it, along a, cost 0.0058 meV per magnetic atom more, so K = 0.063 MJ/m³, to within about 0.028 from the k-points and how they are summed.", "In meV per magnetic atom, the energy along a less that along c is made of +0.0060 from spin–orbit coupling in second variation with smearing, +0.0046 from removing the smearing and −0.0047 from the dipolar fields between the atoms (without a sample's shape). Half the change in each element's spin–orbit energy is V +0.0062, Mo −0.0171, Mn +0.0180. That splits what two elements cause together equally between them, and would add up to the first part if second order were exact. The shares leave out what removing the smearing adds, so they are at best a rough guide to which element causes the anisotropy.", "Orbital moments are means over a site's atoms, projected on orthogonalised (Löwdin) atomic orbitals, in second variation, and positive where parallel to the atom's spin.", "The elements' parts nearly cancel, so second variation may be far off a self-consistent result.", "The dipolar part is summed over the spin density of the run without spin–orbit coupling. It leaves out each atom's field on itself, taking an atom to be all the points that lie nearest to it. With touching spheres as the atoms, it would be −0.0048 meV per magnetic atom, in place of −0.0047.", "In its projected form, r²SCAN sees the spin density only along the direction that is being tested, so a tilt of the spins away from that direction has no exchange field.", "The finest k-mesh has 4,056 points. The directions' energies are summed on it by tetrahedra, which have no smearing but converge more slowly with the k-mesh. The density, the spin and orbital moments and the elements' shares have a Gaussian smearing of 0.1 eV. The PAW data and the cutoff, of 528 eV, are the defaults of the DFT code."]}, "run_times": {"this_property": ["r²SCAN single point (10 atoms, 507 k-points, spin-polarised): 36 s on 4 vCPUs (Intel Xeon).", "NumPy and SciPy, dipolar sum over the spin density: 6 s on 4 vCPUs (Intel Xeon).", "r²SCAN single point with force-theorem magnetic anisotropy, continued from the converged state (10 atoms, 507 k-points, 4,056-point k-mesh for the non-self-consistent bands, spin-polarised): 8.3 min on 4 vCPUs (Intel Xeon).", "Together these used 36 vCPU-minutes."]}}